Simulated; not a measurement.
{"formula": "VPdPt2", "space_group": "I4/mmm", "property": "relaxed structure and formation energy", "method": {"name": "r²SCAN", "program": "our DFT code", "known_error": "On magnetic metals in our tests, it missed measured formation enthalpies by 0.08 eV per atom and volumes by 2% on average. Its competing phases and elements may have used any of our builds. Put on one zero, their energies agreed within 0.13 meV per atom in nine of ten, but about one magnetic run in fifty ended in another state."}, "notes": ["A learned potential took the relaxation's first steps, and DFT finished it. No distortion of lower symmetry was looked for, except any that an order of spins or orbitals brings, so the crystal may be unstable against one.", "The values with spin–orbit coupling rest on a further run, with no atom moved and the spins started along c. All the others leave it out. In our tests on six compounds, our DFT code and VASP differed by 0.01 eV per atom on average in the coupling's effect on the formation energy.", "The hull is built from a list of measured and predicted phases of these elements, in the same method. Most of those were relaxed by a learned potential and then loosely by DFT, which in a few left the potential's cell as it was.", "In our tests the cohesive energies of 22 transition metals missed by 0.4 eV per atom on average, and a compound carries its elements' errors in proportion.", "The states at the Fermi level are averaged over about 0.1 eV.", "The formation energy is relative to bcc V, fcc Pd (ferromagnetic in r²SCAN, unlike the real metal; the moments lower that metal by about 10 meV per Pd atom) and fcc Pt.", "Our list of phases has no other structure of this formula, so none was compared.", "r²SCAN can give a metal moments that are too large, or that the real one lacks, and can choose the wrong order."], "values": {"formation_energy_eV_per_atom": -0.487, "energy_above_hull_meV_per_atom": 0, "cohesive_energy_eV_per_atom": 5.52, "band_gap_eV": 0.0, "states_at_fermi_level_per_eV_per_atom": 0.67, "unenhanced_sommerfeld_coefficient_mJ_per_K2_per_mol_of_atoms": 1.59, "density_g_per_cm3": 15.57, "volume_Å3_per_atom": 14.6, "magnetic_order": "antiferromagnetic", "kind_of_order_is_decided_in_this_method": true, "net_moment_μB_per_formula_unit": 0.0, "formation_energy_with_spin_orbit_eV_per_atom": -0.476, "band_gap_with_spin_orbit_eV": 0.0, "states_at_fermi_level_with_spin_orbit_per_eV_per_atom": 0.73, "dimensions_of_bonding": 3, "is_polar": false, "nearest_neighbours_Å": {"Pt–Pt": 2.73, "V–Pd": 2.73}, "neighbours": {"V": "4 Pd at 2.73 Å and 8 Pt at 2.75 Å [cuboctahedron]", "Pd": "4 V at 2.73 Å and 8 Pt at 2.75 Å [cuboctahedron]", "Pt": "4 Pt at 2.73 Å, 4 V at 2.75 Å and 4 Pd at 2.75 Å [cuboctahedron]"}, "shortest_distances_of_other_pairs_Å": {"V–V": 3.87, "Pd–Pd": 3.87}, "lowest_mixture_of_other_formulas": [{"formula": "VPt2", "space_group": "Immm", "share_of_atoms": 0.609, "formation_energy_eV_per_atom": -0.615, "structure_is_from": "the Materials Project"}, {"formula": "VPd4Pt3", "space_group": "Immm", "share_of_atoms": 0.25, "formation_energy_eV_per_atom": -0.276, "structure_is_from": "Alexandria"}, {"formula": "VPd8", "space_group": "I4/mmm", "share_of_atoms": 0.141, "formation_energy_eV_per_atom": -0.173, "structure_is_by_analogy": true}], "energy_above_that_mixture_meV_per_atom": -19}, "structure": {"cell": {"a": 3.865, "c": 7.817}, "sites": [["V", "2a", 0, 0, 0], ["Pd", "2b", 0, 0, 0.5], ["Pt", "4d", 0, 0.5, 0.25]], "relaxed_in": "r²SCAN", "before_relaxation": {"source": "a calculated one from the Open Quantum Materials Database", "space_group": "I4/mmm", "cell": {"a": 3.886, "c": 7.819}, "sites": [["V", "2a", 0, 0, 0], ["Pd", "2b", 0, 0, 0.5], ["Pt", "4d", 0, 0.5, 0.25]]}}, "run_times": {"relaxation_and_ground_state": ["The learned potential PET-OMat, first guess at the structure, which DFT may not use (4 atoms): 11 s on 4 vCPUs (AMD EPYC).", "Our DFT code, r²SCAN single point, 8 runs: from 6 s (4 atoms, 147 k-points, spin-polarised) to 23 s (8 atoms, 432 k-points, spin-polarised, light settings) on 4 vCPUs (AMD EPYC), summing to 1.9 min.", "Our DFT code, r²SCAN single point, 3 runs (8 atoms, spin-polarised): from 13 s (500 k-points, light settings) to 21 s (810 k-points) on 16 vCPUs (AMD EPYC), summing to 48 s.", "Our DFT code, r²SCAN relaxation (4 atoms, 800 k-points, spin-polarised, 4 steps): 16 s on 4 vCPUs (AMD EPYC).", "Our DFT code, r²SCAN relaxation, 3 runs (spin-polarised): from 17 s (4 atoms, 3,456 k-points, 5 steps) to 30 s (8 atoms, 810 k-points, 4 steps) on 16 vCPUs (AMD EPYC), summing to 67 s.", "Our DFT code, r²SCAN single point with band energies (8 atoms, 810 k-points, bands at 296 k-points, spin-polarised): 27 s on 16 vCPUs (AMD EPYC).", "Our DFT code, r²SCAN single point with density of states (8 atoms, 180 k-points, 1,440-point k-mesh for the density of states, spin-polarised): 16 s on 16 vCPUs (AMD EPYC).", "Our DFT code, r²SCAN+SOC single point with density of states (8 atoms, 180 k-points, 1,440-point k-mesh for the density of states): 38 s on 16 vCPUs (AMD EPYC).", "Together these used 62 vCPU-minutes."]}}